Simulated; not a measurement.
{"formula": "Y4PTeS2", "space_group": "P2/m", "property": "orbital make-up of the electronic states", "method": {"name": "r²SCAN, with Löwdin's projections of the states", "program": "our DFT code", "known_error": "In our tests on 61 crystals, our DFT code and VASP agreed within 0.05 eV on a centre and 1 point on a share nine times in ten, but another choice of orbitals often changes a share by 10 to 60% of itself, and typically moves a centre by 0.1 eV, or by 0.3 for an early metal's d and 0.7 for a metal's p."}, "notes": ["Our DFT code projects the states on free atoms' orbitals, made orthogonal by Löwdin's method, and our own script averages over energy, so counts and shares are approximate.", "A shell's centre is the mean energy of the middle 80% of its filled states, over all its element's atoms, and its marks are the means around their 10% and 90% points. Its count includes its share of the bonds, so a formally empty shell has one too.", "Energies are from the Fermi level, and states are counted down to −17 eV. A shell may have gaps between its marks, so its centre is a mean and needn't be a level. Weight in a distant band can pull a mark far out, and the centre too.", "Densities of states are of both spins, and are converged to about 5%, except beside narrow peaks and in dips. Those at the Fermi level are averaged over about 0.1 eV, so beside a steep edge they take in its tail.", "The rest of the states lies in shells that aren't named, such as most elements' outer s, or in no orbital, as between the atoms. Most metals' empty p shells aren't projected on, so their neighbours' counts and shares take in part of that weight.", "The d shell of Y is wide enough to take in part of the neighbours' states, so its weight in the filled states and at the Fermi level can be too high.", "These states are calculated without spin–orbit coupling, which would split Te 5p."], "structure": {"cell": {"a": 6.961, "b": 4.027, "c": 7.135, "beta": 109.1}, "sites": [["Y", "2m", 0.2724, 0, 0.7845], ["Y", "2n", 0.253, 0.5, 0.2274], ["P", "1a", 0, 0, 0], ["Te", "1f", 0, 0.5, 0.5], ["S", "1e", 0.5, 0.5, 0], ["S", "1g", 0.5, 0, 0.5]], "relaxed_in": "r²SCAN", "starting_structure": "a calculated one from the Alexandria database"}, "values": {"filled_shells": {"Y 4d": {"electrons_per_atom": 2.1, "centre_eV": null, "lower_mark_eV": null, "upper_mark_eV": -0.4}, "P 3p": {"electrons_per_atom": 4.0, "centre_eV": -3.39, "lower_mark_eV": -4.6, "upper_mark_eV": -2.7}, "Te 5s": {"electrons_per_atom": 1.6, "centre_eV": -12.79, "lower_mark_eV": -13.0, "upper_mark_eV": -12.3}, "Te 5p": {"electrons_per_atom": 4.5, "centre_eV": -4.33, "lower_mark_eV": -5.7, "upper_mark_eV": -3.1}, "S 3p": {"electrons_per_atom": 4.7, "centre_eV": -5.28, "lower_mark_eV": -6.3, "upper_mark_eV": -3.9}}, "states_at_the_fermi_level_per_eV_per_atom": 0.36, "mean_states_per_eV_per_atom_in_ranges_from_the_fermi_level": {"−1.5 to 0 eV": 0.24, "−0.3 to 0 eV": 0.31, "0 to 0.3 eV": 0.37, "0 to 1.5 eV": 0.52}, "shares_at_the_fermi_level_percent": {"Y 4d": 83, "S 3p": 4, "Te 5p": 3, "P 3p": 2, "the rest": 7}, "states_at_the_fermi_level_per_eV_per_atom_of_its_element": {"Y 4d": 0.6, "P 3p": 0.067, "Te 5s": 0.003, "Te 5p": 0.095, "S 3p": 0.057}}, "ground_state": {"method": "r²SCAN", "program": "our DFT code", "energy_above_hull_meV_per_atom": 60, "magnetic_order": "none"}, "notes_on_the_results": {"notes": ["Part of Y 4d lies far down, among the s bands, which pull its lower mark down to −10.1 eV, and can pull its centre too, which comes out at −3.74 eV, so neither is given as a value.", "Within 1.5 eV of the Fermi level the density of states, per eV and atom and averaged over about 0.1 eV, is highest (0.83) at the upper end of that range. Within 1.5 eV of the Fermi level it is lowest (0.075) at the lower end of that range."]}, "run_times": {"this_property": ["Our DFT code, r²SCAN single point with density of states (8 atoms, 324 k-points, 1,600-point k-mesh for the density of states): 25 s on 16 vCPUs (AMD EPYC)."]}}